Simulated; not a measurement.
{"formula": "Pd3In2Bi2", "space_group": "R-3m", "property": "one free layer's structure and bands, and the energy to peel it off the crystal", "method": {"name": "r²SCAN+rVV10", "program": "dft", "known_error": "In our tests its exfoliation energies lay within the wide scatter of measurements for three crystals and 35% under the one measurement for a fourth, and of gapless layers only graphene has been compared, whose work function it put 0.3 eV too low."}, "notes": ["The layer's values leave out spin–orbit coupling.", "The layer was relaxed with about 14 Å of vacuum between its images, keeping its symmetry, and wasn't tested for distortions or unstable vibrations. Its cell is converged to about 0.3% by its stress, with any steps made between relaxations in fixed cells.", "The space group and the ground state are the bulk crystal's, as are the sizes of the errors in the later notes, though their warnings about the method hold for the layer too."], "caution": "Some of these results are doubtful; see the notes after them.", "structure": {"free_layer": {"layer_group_in_its_standard_setting": "p-3m1", "cell": {"a": 4.524, "b": 4.524, "gamma": 120.0}, "columns": ["element", "x", "y", "height_Å"], "atoms": [["Pd", 0.3333, 0.6667, -1.766], ["Pd", 0.0, 0.0, 0.0], ["Pd", 0.6667, 0.3333, 1.766], ["In", 0.6667, 0.3333, -1.049], ["In", 0.3333, 0.6667, 1.049], ["Bi", 0.0, 0.0, -2.978], ["Bi", 0.0, 0.0, 2.978]], "relaxed_in": "r²SCAN+rVV10"}, "bulk_crystal": {"cell": {"a": 4.545, "c": 25.338}, "sites": [["Pd", "3a", 0, 0, 0], ["Pd", "6c", 0, 0, 0.2615], ["In", "6c", 0, 0, 0.3736], ["Bi", "6c", 0, 0, 0.1196]], "relaxed_in": "r²SCAN+rVV10", "starting_structure": "a calculated one from the Alexandria database"}}, "values": {"exfoliation_energy_meV_per_Å2": 36.8, "exfoliation_energy_meV_per_atom": 94, "layer_band_gap_eV": 0.0, "layer_states_at_fermi_level_per_eV_per_atom": 0.45, "layer_work_function_eV": 3.92, "layer_magnetic_order": "none", "layer_thickness_between_outermost_nuclei_Å": 5.96, "layer_strain_when_freed_percent": -0.5, "layer_spacing_in_the_crystal_Å": 8.45, "shortest_contact_between_layers_Å": 3.55}, "ground_state": {"method": "r²SCAN+rVV10", "program": "dft", "energy_above_hull_meV_per_atom": 54, "magnetic_order": "none"}, "notes_on_the_results": {"notes": ["The shortest contact between the crystal's layers is Bi–Bi, which may be partly a chemical bond, unlike those in the van der Waals crystals of our tests."]}, "run_times": {"this_property": ["r²SCAN+rVV10 single point, 5 runs (7 atoms, 1,152 k-points): 14 to 27 s each on 16 vCPUs (AMD EPYC), summing to 91 s.", "r²SCAN+rVV10 single point, 4 runs (7 atoms, 144 k-points, cell with vacuum): from 15 s to 23 s (spin-polarised) on 4 vCPUs (AMD EPYC), summing to 75 s.", "r²SCAN+rVV10 relaxation in a fixed cell, 3 runs (7 atoms, 144 k-points, cell with vacuum): from 8 s (5 steps) to 9 s (4 steps) on 16 vCPUs (AMD EPYC), summing to 25 s.", "r²SCAN+rVV10 single point with band energies (7 atoms, 144 k-points, bands at 111 k-points, cell with vacuum): 16 s on 16 vCPUs (AMD EPYC).", "Together these used 40 vCPU-minutes."]}}